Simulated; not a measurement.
{"formula": "NaCN2H", "space_group": "Pbcm", "property": "effective masses", "method": {"name": "r²SCAN without spin–orbit coupling or phonons, as the bare bands' conductivity masses, averaged over each edge's carriers at 300 K", "program": "The DFT code and BoltzTraP2 26.3.1", "known_error": "We have no test on bands as narrow as its holes', whose masses depend strongly on the functional, and whose real carriers often hop as small polarons, while in our tests the electrons' masses of 12 semiconductors were 8% off HSE06's."}, "notes": ["A carrier's mass is the harmonic mean over directions.", "The distance to the next band is the least at one k-point, among the states within 0.1 eV of the edge.", "The remaining notes are on the crystal's structure and ground state.", "The gap in r²SCAN is typically 20 to 30% too narrow, by our tests."], "structure": {"cell": {"a": 3.461, "b": 10.395, "c": 6.424}, "sites": [["Na", "4c", 0.2326, 0.25, 0], ["C", "4d", 0.1964, 0.5494, 0.25], ["N", "4d", 0.119, 0.4299, 0.25], ["N", "4d", 0.2946, 0.6593, 0.25], ["H", "4d", 0.1712, 0.9133, 0.25]], "relaxed_in": "r²SCAN", "starting_structure": "a measured one from the Crystallography Open Database"}, "values": {"electron_mass_mₑ": 0.71, "electron_masses_by_direction_mₑ": {"along a": 0.59, "along c": 0.62, "along b": 1.1}, "electron_density_of_states_mass_mₑ": 0.73, "effective_density_of_conduction_states_at_300_K_per_cm3": 1.6e+19, "conduction_bottom_at": "Γ", "distance_to_the_next_conduction_band_eV": 0.4, "hole_mass_mₑ": 3.8, "hole_masses_by_direction_mₑ": {"along c": 1.5, "along b": 11, "along a": 24}, "hole_density_of_states_mass_mₑ": 8.6, "effective_density_of_valence_states_at_300_K_per_cm3": 6.3e+20, "valence_top_at": "Γ", "distance_to_the_next_valence_band_eV": 0.0}, "ground_state": {"method": "r²SCAN", "program": "dft", "energy_above_hull_meV_per_atom": 41, "magnetic_order": "none"}, "run_times": {"this_property": ["r²SCAN single point with band energies, 5 runs (20 atoms, 48 k-points): from 6 s (bands at 50 k-points) to 12 s (bands at 320 k-points) on 16 vCPUs (AMD EPYC), summing to 44 s.", "r²SCAN single point with band energies (20 atoms, 48 k-points, bands at 21 k-points): 9 s on 4 vCPUs (AMD EPYC).", "BoltzTraP2, band interpolation and Boltzmann transport (20 atoms, 6 bands, 559 irreducible k-points): 16 s on 4 vCPUs (Intel Xeon).", "Together these used 13 vCPU-minutes."]}}